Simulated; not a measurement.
{"formula": "BeO", "space_group": "P6_3mc", "property": "point defect", "of": {"defect": "N on O's site"}, "method": {"name": "HSE06 supercell at one k-point, with the atoms relaxed from where r²SCAN left them after a search in PBEsol, and corrected for its size, with r²SCAN's changes of energy in a larger supercell of 224 atoms", "program": "VASP 6.6.1, with our DFT code for the band gap and the permittivities, and pydefect 0.10.1 for the correction", "known_error": "Only two deep acceptors' levels were checked, which were 0.06 and 0.13 eV deeper than measured; those tests had no larger supercell and no relaxation in the hybrid."}, "notes": ["Charges from +3 to −1 were calculated, in a supercell of 104 atoms whose images lie 9.7 Å apart. There, at one mean-value k-point, away from Γ, VASP relaxed 23 defect structures with PBEsol, and then, with r²SCAN, the best at each charge that the defect held. A relaxation stops, often at its first step in the second functional, once it is predicted to gain under 4 meV more in the first or 8 meV in the second, and that gain is counted. One that runs out of steps may have up to 50 meV left. The size correction (after Kumagai and Oba) uses a static permittivity of 6.7 to 7.5 by axis.", "Each charge's spin was chosen in PBEsol, at a k-point that splits degenerate levels, so a higher one may be the true one. Only the nearest neighbours are listed, so longer bonds may be left out.", "The remaining notes are on the crystal's structure and ground state.", "The gap in r²SCAN is typically 20 to 30% too narrow, by our tests."], "caution": "Some of these results are doubtful; see the notes after them.", "values": {"host_band_gap_eV": 9.57, "stable_charges": [3, 2, 1, 0, -1], "transition_levels": [{"charges": "+3/+2", "above_valence_band_eV": 0.45, "below_conduction_band_eV": 9.12}, {"charges": "+2/+1", "above_valence_band_eV": 0.66, "below_conduction_band_eV": 8.92}, {"charges": "+1/0", "above_valence_band_eV": 1.28, "below_conduction_band_eV": 8.3}, {"charges": "0/-1", "above_valence_band_eV": 2.71, "below_conduction_band_eV": 6.87}], "capture_of_a_carrier": {"charge_before": 0, "captures": "electron", "zero_phonon_line_eV": 6.87, "relaxation_energy_eV": 1.71, "mean_phonon_energy_meV": 107, "huang_rhys_factor": 15.9, "classical_barrier_to_nonradiative_capture_eV": 3.9, "emission_peak_if_radiative_eV": 5.16, "emission_width_at_300_K_eV": 1.02}}, "structure": {"cell": {"a": 2.691, "c": 4.37}, "sites": [["Be", "2b", "1/3", "2/3", 0], ["O", "2b", "1/3", "2/3", 0.3777]], "relaxed_in": "r²SCAN", "starting_structure": "a measured one from the Crystallography Open Database"}, "ground_state": {"method": "r²SCAN", "program": "our DFT code", "energy_above_hull_meV_per_atom": 0, "magnetic_order": "none"}, "notes_on_the_results": {"notes": ["VASP then relaxed the perfect cell and five of the defect's structures in HSE06, on the same lattice. The perfect cell's atoms hardly moved. The valence-band top is the perfect cell's highest level, moved by r²SCAN's step from its k-point to the true top, and the gap of 9.6 eV is HSE06's by our DFT code.", "With r²SCAN, VASP also relaxed the states that are stable or nearly so in a larger supercell, of 224 atoms whose images lie 12.5 Å apart, and corrected them likewise. That changed their energies by −0.14 eV at +3, −0.02 eV at +2, −0.03 eV at +1, −0.01 eV at 0 and −0.03 eV at −1. HSE06 wasn't run in that cell, and its energies at those charges are given the same changes. A still larger cell might move a level by up to as much again, either way.", "As the Fermi level rises through the gap, the defect's charge goes from +3 to +2, then +1, then 0, then −1. (+3/+2) lies 0.45 eV above the valence-band top and 9.12 eV below the conduction-band bottom. (+2/+1) lies 0.66 eV above the valence-band top and 8.92 eV below the conduction-band bottom. (+1/0) lies 1.28 eV above the valence-band top and 8.30 eV below the conduction-band bottom. (0/−1) lies 2.71 eV above the valence-band top and 6.87 eV below the conduction-band bottom.", "Counting from the valence-band top, the study from r²SCAN's energies, in the same gap, has (+3/+2) at 0.44 eV; (+2/+1) at 0.52 eV; (+1/0) at 1.42 eV; (0/−1) at 2.83 eV.", "At a charge of −1, it has 4 Be at 1.60 Å, where O had 4 Be at 1.64 Å. At a charge of 0, with one unpaired electron and 67% of the atoms' spin on one N, it has 4 Be at 1.65 to 1.90 Å, where O had 4 Be at 1.64 Å. At a charge of +1, with two unpaired electrons and 72% of the atoms' spin on one N, it has 4 Be at 1.70 to 2.02 Å, where O had 4 Be at 1.64 Å. At a charge of +2, with one unpaired electron and 63% of the atoms' spin on one N, it has 1 O at 1.39 Å and 1 Be at 1.60 Å, where O had 4 Be at 1.64 Å, and lies 0.9 Å off the site, and one Be atom has moved 0.8 Å off its site. At a charge of +3, it has 1 O at 1.24 Å and 1 Be at 1.63 Å, where O had 4 Be at 1.64 Å, and lies 0.9 Å off the site, and one Be atom has moved 0.9 Å off its site.", "The defect's own relaxation in HSE06 gained 0.04 eV at +3, 0.02 eV at +2, 0.02 eV at +1, 0.02 eV at 0 and 0.00 eV at −1.", "At a charge of 0 the defect can capture an electron from the conduction-band bottom, which frees 6.87 eV. The atoms then move, by 1.0 amu^½ Å in mass-weighted distance, and give 1.71 eV to phonons, so the emission peaks at 5.16 eV. Of that relaxation, 0.43 eV is the correction for the cell's size, mostly for the ions' polarisation beyond it. The motion and its forces are only those within the cell. By the forces that set off that motion, the phonons' mean energy is 107 meV, and so the Huang–Rhys factor is 16. That makes the band 1.01 eV wide at half its height in the cold, and 1.02 eV at 300 K. The two states' parabolas cross 3.9 eV up, which is the classical barrier to capture without light. Any error in HSE06's gap passes into these energies. Stiff modes rule the phonons' mean energy, so the Huang–Rhys factor is a lower bound. In our one test, HSE06 put the emission of C in GaN 0.6 eV too low.", "The charge +2 is stable by only 0.11 eV, which is within this method's error, so it may not be stable at all. In the study in r²SCAN, the last hole at a charge of +3 and +2 is bound hardly more deeply, if at all, than one that traps itself in the perfect crystal, which gains 0.62 eV with its self-interaction avoided. So it may belong or pass to the host, and those charges may not be stable. HSE06 often makes so wide a gap too narrow, by a few tenths of an eV or, in the widest, by over 2 eV, so levels may lie further from one edge or both than is given, and one just inside the true gap may be missed."]}, "run_times": {"this_property": ["Our DFT code, r²SCAN single point (4 atoms, 486 k-points): 7 s on 4 vCPUs (Intel Xeon Platinum 8259CL).", "Our DFT code, HSE06 single point (4 atoms, 245 k-points): 2 s on 16 vCPUs (AMD EPYC).", "Our DFT code, r²SCAN single point with band energies (4 atoms, 847 k-points, bands at 4 k-points): 4 s on 4 vCPUs (AMD EPYC).", "Our DFT code, r²SCAN DFPT Γ-point phonons, permittivity and Born charges with their ground state (4 atoms, 486 k-points, 486-point k-mesh for the density and further k-points of its own for the field's response): 9 s on 4 vCPUs (AMD EPYC).", "pydefect, finite-size charge corrections, 33 runs: 2 to 4 s each on 4 vCPUs, summing to 80 s.", "Its runs, timed or not, include those on the perfect crystal, and the semilocal search for the defect's structures."]}}